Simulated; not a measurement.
{"film": "amorphous In–Zn oxide (In:Zn = 1:2)", "defect": "one added H", "method": "Plane-wave PAW DFT in VASP 6.6.1, with the potentials In_d, Ga_d_GW, Zn, O and H, at 450 eV, in a periodic amorphous cell of about 72 metal atoms, made self-consistent at the one k-point (¼, ¼, ¼). Each run begins with a rough one in PBEsol, which in a charged cell gives a BRMIX warning, as it starts from neutral atoms. Every run is a single point at a structure that r²SCAN relaxed in our DFT code, in a cell that a learned potential had quenched. A defect's structure is a minimum from a search about one site. It needn't be the lowest there, nor its charge the stable one. The cell has one defect for about 100 O, and a uniform background cancels any charge. Its O are matched to the perfect film's by the least movement, which also names any vacant site, and a distance from the defect is from the nearest of that site and its H. r²SCAN and LAK are meta-GGAs, and HSE06 is a screened hybrid. A quadrupole coupling, as NMR sees it, is C_Q = eQV_zz/h, where V_zz is the largest principal value in size of the electric field gradient at the nucleus, with the atoms at rest and no spin. η is that tensor's asymmetry, from 0 to 1, and near 1 the sign of C_Q means little. Q is 2.85783 for ²H, −25.58 for ¹⁷O, 772 for ¹¹⁵In, 107 for ⁷¹Ga and 122 for ⁶⁷Zn, in mb (Pyykkö, Mol. Phys. 116, 1328, 2018), the last good to 8%. The cores are frozen, so their polarisation is left out. The atoms described are any H, any hydroxyl's O, the nearest metal to any H on metal and, where electrons are trapped, the nearby metal or pair of metals whose spheres gain most s electrons in r²SCAN. Beside an H, those must also match the metals that hold the electrons in our DFT code. If that leaves no O or no metal, the most changed one is added, which is that within 4 Å whose 1s level the defect moves most, up or down. In, Ga and Zn count as bonded to O within 2.65, 2.35 and 2.5 Å, and to H within 2.45, 2.2 and 2.25, and H to O within 1.3.", "film's_making": "The film is modelled by 7 cubic, periodic and stoichiometric cells of 156 atoms, with no surface and no hydrogen of their own. A learned potential cooled each from a melt, at 10 K/ps from 1,900 to 700 K, at no pressure. 1 more of this film's cells was dropped for beginning to crystallise. r²SCAN relaxed the cells to zero pressure, though a cube keeps a shear stress of about 1 GPa, and aged them: it put a vacancy (neutral, and +2) or a proton at each O, or a hydride beside each metal atom, relaxed, undid that and relaxed again, and kept any form that was over 0.04 eV lower with no O–O or metal–metal bond. A wider search can still find lower ones. A sputtered or ALD film isn't made so, and its structure may differ.", "known_errors": "Against PySCF's r²SCAN with all electrons in 11 small molecules, the gradients at In, Ga and Zn were on average 10 to 12% too small with the usual potentials, and 2 to 4% with semicore ones, which free the next s and p shells. With either they were about 4% too small at O, and 3% too large at H. In four cells of amorphous InGaZnO₄, semicore potentials raised In's by 10%, Ga's by 9% and Zn's by 4%. No value here is corrected for that. In five defects' cells with the usual potentials, a cutoff of 600 eV or four k-points moved an element's in r²SCAN by under 1% on average. No larger cell was tried, and no second code has repeated a film.", "lab_check": "Against seven measured couplings of Zn, Ga and O in crystalline oxides and hydroxides, r²SCAN's median miss was 20%, which misses our bar of 15%, LAK's 20% and HSE06's 18%. r²SCAN's were 20 to 26% too small at three Ga, 43% at the one Zn, and up to 17% too large at three O. With semicore potentials, which we tried afterwards, its median miss was 18%. We found none at In or H, or in a film.", "series": "Quadrupole couplings: added H atoms in amorphous In–Zn oxide (In:Zn = 1:2)", "cell": {"name": "cell 3, site 136", "atoms_with_no_defect": "In24 Zn48 O84", "side_Å": 12.44, "film's_density_g/cm³": 6.17}, "charge": "−1", "hydrogen_is": "a hydroxyl", "atoms_within_4_Å_of_the_defect_or_described_below,_by_their_numbers_in_this_cell,_xyz_in_Å": "H 156: 0.00 0.00 0.00; O 86: 0.71 -0.53 0.40; O 81: -1.60 0.97 -0.70; Zn 29: -2.03 -0.20 0.91; O 141: -0.12 -1.26 -2.13; In 20: 1.97 -0.81 -1.33; Zn 53: 1.14 0.06 2.27; O 118: -0.95 0.60 2.37; Zn 67: -0.28 2.17 -1.46; O 136: 1.58 1.29 -1.76; Zn 25: -1.14 -2.36 -0.81; Zn 27: -1.61 -0.03 -2.41; O 152: 0.35 2.89 0.21; Zn 62: -0.81 2.42 1.70; In 16: 2.47 2.20 -0.03; Zn 37: 1.31 -2.93 1.13; O 93: 3.51 0.19 -0.11; O 83: 2.32 1.69 2.06; O 147: 2.19 -1.69 2.32; O 119: 2.78 -2.55 -0.22; O 106: -0.01 -3.81 0.03; Zn 61: -3.22 2.10 -0.37; Zn 43: -2.91 -2.36 1.16", "about_this_form": ["In r²SCAN this form's highest filled level lies over the conduction edge or within 0.3 eV of it, so in a larger cell the band may take its electrons.", "Its H is bonded as at charge +1, and metals nearby trap the two further electrons. Except in Ga-rich films with no In, such forms nearly always lie over their site's form at +1 in HSE06, even with the Fermi level at the conduction edge.", "The film doesn't go back once this defect is undone, so its changes include a lasting rearrangement."], "nuclei": [{"nucleus": "²H of atom 156", "is": "a hydroxyl's H", "neighbours_(and_how_many_O_each_metal_has)": "nearest O at 0.971 and 2.00 Å; its O has Zn at 2.01 Å (5 O), In at 2.16 Å (6 O)", "C_Q_MHz": {"r²SCAN": 0.272, "LAK": 0.271, "HSE06": 0.274}, "η": {"r²SCAN": 0.05, "LAK": 0.06, "HSE06": 0.05}}, {"nucleus": "¹⁷O of atom 86", "is": "a hydroxyl's O", "neighbours_(and_how_many_O_each_metal_has)": "Zn at 2.01 Å (5 O), In at 2.16 Å (6 O); H at 0.971 Å", "from_the_defect_Å": 0.97, "in_the_perfect_film": "Zn at 1.92 Å (4 O), Zn at 1.92 Å (4 O), Zn at 2.01 Å (4 O), Zn at 2.20 Å (4 O)", "moved_from_there_Å": 2.5, "in_the_perfect_film_in_r²SCAN": {"C_Q_MHz": 2.17, "η": 0.21}, "C_Q_MHz": {"r²SCAN": -6.1, "LAK": -6.44, "HSE06": -6.12}, "η": {"r²SCAN": 0.54, "LAK": 0.46, "HSE06": 0.57}}, {"nucleus": "⁶⁷Zn of atom 43", "is": "a metal with a share of the trapped electrons", "neighbours": "O at 2.00, 2.00 and 2.15 Å; nearest metal Zn at 2.35 Å", "from_the_defect_Å": 3.92, "in_the_perfect_film": "O at 1.92, 1.94, 2.00 and 2.00 Å; nearest metal Zn at 2.68 Å", "moved_from_there_Å": 0.29, "s_electrons_gained_in_r²SCAN": 0.09, "in_the_perfect_film_in_r²SCAN": {"C_Q_MHz": -19.7, "η": 0.26}, "C_Q_MHz": {"r²SCAN": 19.5, "LAK": 20.2, "HSE06": 20.4}, "η": {"r²SCAN": 0.85, "LAK": 0.9, "HSE06": 0.93}}, {"nucleus": "⁶⁷Zn of atom 29", "is": "a metal with a share of the trapped electrons", "neighbours": "O at 1.98, 2.03 and 2.04 Å; nearest metal Zn at 2.35 Å", "from_the_defect_Å": 2.24, "in_the_perfect_film": "O at 1.92, 1.95, 1.95 and 2.00 Å; nearest metal Zn at 2.81 Å", "moved_from_there_Å": 0.29, "s_electrons_gained_in_r²SCAN": 0.06, "in_the_perfect_film_in_r²SCAN": {"C_Q_MHz": 13.2, "η": 0.84}, "C_Q_MHz": {"r²SCAN": -12.0, "LAK": -13.0, "HSE06": -13.3}, "η": {"r²SCAN": 0.86, "LAK": 0.82, "HSE06": 0.8}}], "other_atoms_within_4_Å": {"columns": "the atom (and its neighbours), its distance from the defect in Å, C_Q in MHz in the perfect film in r²SCAN, the same here in r²SCAN, LAK and HSE06, and η here in r²SCAN", "rows": ["O 81 (Zn4) 2.00 -3.37 -3.07 -2.97 -3.17 0.61", "O 141 (In2Zn2) 2.48 2.67 2.97 2.87 2.98 0.37", "In 20 (6 O, was 5 O) 2.52 273 -152 -150 -160 0.75", "Zn 53 (5 O, was 4 O) 2.54 17.3 -12.4 -12.6 -12.6 0.78", "O 118 (Zn4) 2.63 2.59 -2.97 -2.89 -3.02 0.50", "Zn 67 (4 O) 2.63 23.9 22.2 22.8 22.8 0.59", "O 136 (In2Zn2) 2.69 2.42 2.34 2.20 2.49 0.81", "Zn 25 (3 O, was 4 O) 2.74 17.9 8.9 8.7 8.6 0.82", "Zn 27 (4 O) 2.90 11.6 -13.5 -13.7 -14.0 0.70", "O 152 (InZn3) 2.92 -1.70 -1.54 -1.47 -1.56 0.75", "Zn 62 (4 O) 3.07 -12.7 -16.0 -16.3 -16.6 0.50", "In 16 (6 O) 3.31 101 -98 -97 -103 0.77", "Zn 37 (4 O) 3.40 42.8 40.4 41.2 41.0 0.74", "O 93 (In4) 3.52 1.80 -1.71 -1.58 -1.80 0.95", "O 83 (In2Zn2) 3.54 1.79 1.61 1.53 1.70 0.80", "O 147 (In2Zn2) 3.61 1.60 -1.71 -1.63 -1.82 0.95", "O 119 (In2Zn2) 3.78 -2.84 2.14 2.13 -2.16 0.94", "O 106 (Zn4) 3.81 2.01 -2.05 -1.98 -2.12 0.24", "Zn 61 (5 O) 3.86 -6.9 7.7 8.0 7.8 0.64"]}, "run_times": ["r²SCAN ground state, with core levels and field gradients, in VASP, 2 runs (156 to 157 atoms): 632 to 865 s each on 16 vCPUs (AMD EPYC, Intel Xeon).", "LAK ground state, with core levels and field gradients, in VASP (157 atoms): 670 s on 16 vCPUs (AMD EPYC).", "HSE06 ground state, with core levels and field gradients, in VASP (157 atoms): 2,079 s on 16 vCPUs (AMD EPYC)."]}